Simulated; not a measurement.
{"material": "CoSn₂ with Pd on 4 of 8 Co sites", "family": "alloyed compounds of solder joints and wire bonds", "design": {"compound": "CoSn2", "pad_additive": "Pd", "pad_percent": 50, "solder_additive": "none", "solder_percent": 20}, "formula": "CoPdSn4", "started_from": "a measured structure of the plain compound (Annales de Chimie (Paris), page 175, 1969; Crystallography Open Database 1524261)", "space_group_of_that_start": "I4/mcm", "method": "r²SCAN, at 0 K, with the cell and atoms relaxed and without spin–orbit coupling", "check_against_measurements": {"summary": "For plain compounds the change of volume passed its check against diffraction, where differences between two missed by 1.6 percentage points (root mean square, 106 crystals), or 2.1 for those of Fe and Co (19). So did an additive's effect on it in alloys without Fe or Co, missing by 0.8 in 10 series. The heat was compared with calorimetry on 52 crystals, and on 11 additions, whose effects it missed by 3.7 kJ for each mole of atoms, against a bar of 2.5, and the energy above rivals is unchecked.", "properties": {"change of volume": {"bar": "missed, with an error in an additive's effect of 1.01 percentage points in alloys with Fe or Co, the only ones that missed, against a bar of 1 and 1.7 for predicting no change", "least_change_taken_as_resolved": "2.2 percentage points"}, "heat of reaction": {"bar": "missed, with an error in a change of 11 kJ for each mole of atoms, against a bar of 8 and 27 for predicting no change", "least_change_taken_as_resolved": "11.1 kJ/mol of atoms"}}}, "warnings": "The compound is in the lowest of the ordered structures that were tried, which isn't always the one that is known, and it may form only when hot or under pressure. Most measured compounds of Cu, Ni, Fe and Co give out more heat than is calculated, so a positive heat needn't mean that one doesn't form. The rivals are the elements and a list of binary compounds, calculated in the same way, with no solid solutions or ternary compounds. Phonons aren't tested.", "volume_change_on_forming_from_the_solid_elements_percent": -13.47, "heat_of_formation_kJ_per_mole_of_atoms": -17.38, "energy_above_its_rivals_kJ_per_mole_of_atoms": 3.24, "rivals_lowest_mixture_by_shares_of_the_atoms": {"Sn": 0.167, "CoSn": 0.333, "PdSn2": 0.5}, "largest_move_of_an_atom_on_relaxing_angstrom": 0.13, "largest_strain_of_the_cells_shape_percent": 1.1, "passes_the_test_of_stability": true, "test_of_stability": "On relaxing, no atom moves by over 0.6 Å and the cell's shape strains by at most 12%. The crystal also lies at most 5 kJ for each mole of atoms above its rivals, or, if the compound without additives already lies above its own rivals, at most 5 kJ more than that.", "volume_cubic_angstrom_per_atom": 19.585, "density_g_per_cm3": 9.046, "structure_before_relaxing": {"cell_angstrom": [[6.4808, 0.0, 0.0], [0.0, 6.4808, 0.0], [0.0, 0.0, 5.5562]], "symbols": ["Co", "Co", "Sn", "Sn", "Sn", "Sn", "Pd", "Pd", "Sn", "Sn", "Sn", "Sn"], "fractional_positions": [[0.0, 0.0, 0.75], [0.0, 0.0, 0.25], [0.158, 0.658, 0.5], [0.342, 0.842, 0.0], [0.342, 0.158, 0.5], [0.158, 0.342, 0.0], [0.5, 0.5, 0.25], [0.5, 0.5, 0.75], [0.658, 0.158, 0.0], [0.842, 0.342, 0.5], [0.842, 0.658, 0.0], [0.658, 0.842, 0.5]]}, "structure_after_relaxing": {"cell_angstrom": [[6.4617, -0.0, 0.0], [-0.0, 6.4617, 0.0], [-0.0, 0.0, 5.6288]], "symbols": ["Co", "Co", "Sn", "Sn", "Sn", "Sn", "Pd", "Pd", "Sn", "Sn", "Sn", "Sn"], "fractional_positions": [[0.0, -0.0, 0.75], [0.0, -0.0, 0.25], [0.15134, 0.67634, 0.5], [0.32366, 0.84866, -0.0], [0.32366, 0.15134, 0.5], [0.15134, 0.32366, -0.0], [0.5, 0.5, 0.25], [0.5, 0.5, 0.75], [0.67634, 0.15134, -0.0], [0.84866, 0.32366, 0.5], [0.84866, 0.67634, -0.0], [0.67634, 0.84866, 0.5]]}, "additives_sites": "One ordered arrangement, the lowest that the learned potential PET-MAD found on relaxing candidates. It also gave the starting volume.", "moments_from_a_parallel_start_bohr_magnetons": [0.74, 0.74, -0.0, -0.0, -0.0, -0.0, 0.01, 0.01, -0.0, -0.0, -0.0, -0.0], "unused_percentage": "Where the design's additive is \"none\", nothing is added, and the percentage beside it has no effect.", "run_times": ["search of arrangements with the learned potential PET-MAD (24 atoms): 72 s on 16 vCPUs (AMD EPYC).", "r²SCAN relaxation of the cell, 2 runs (12 atoms): 118 to 175 s each on 16 vCPUs (Intel Xeon)."]}